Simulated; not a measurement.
{"formula": "YIn3Te4", "space_group": "R-3m", "property": "orbital make-up of the electronic states", "method": {"name": "r²SCAN+rVV10, with Löwdin's projections of the states", "program": "our DFT code", "known_error": "In our tests on 61 crystals, our DFT code and VASP agreed within 0.05 eV on a centre and 1 point on a share nine times in ten, but another choice of orbitals often changes a share by 10 to 60% of itself, and typically moves a centre by 0.1 eV, or by 0.3 for an early metal's d and 0.7 for a metal's p."}, "notes": ["Our DFT code projects the states on free atoms' orbitals, made orthogonal by Löwdin's method, and our own script averages over energy, so counts and shares are approximate.", "A shell's centre is the mean energy of the middle 80% of its filled states, over all its element's atoms, and its marks are the means around their 10% and 90% points. Its count includes its share of the bonds, so a formally empty shell has one too.", "Energies are from the Fermi level, and states are counted down to −17 eV. A shell may have gaps between its marks, so its centre is a mean and needn't be a level. Weight in a distant band can pull a mark far out, and the centre too.", "Densities of states are of both spins, and are converged to about 5%, except beside narrow peaks and in dips. Those at the Fermi level are averaged over about 0.1 eV, so beside a steep edge they take in its tail.", "The rest of the states lies in shells that aren't named, such as most elements' outer s, or in no orbital, as between the atoms. Most metals' empty p shells aren't projected on, so their neighbours' counts and shares take in part of that weight.", "The d shell of Y is wide enough to take in part of the neighbours' states, so its weight in the filled states and at the Fermi level can be too high.", "These states are calculated without spin–orbit coupling, which would split In 5p and Te 5p."], "values": {"filled_shells": {"Y 4d": {"electrons_per_atom": 1.9, "centre_eV": null, "lower_mark_eV": null, "upper_mark_eV": -0.9}, "In 5s": {"electrons_per_atom": 1.6, "centre_eV": -4.27, "lower_mark_eV": -7.4, "upper_mark_eV": -0.6}, "In 5p": {"electrons_per_atom": 1.4, "centre_eV": null, "lower_mark_eV": null, "upper_mark_eV": -1.5}, "Te 5s": {"electrons_per_atom": 1.7, "centre_eV": -11.43, "lower_mark_eV": -12.1, "upper_mark_eV": -8.9}, "Te 5p": {"electrons_per_atom": 4.4, "centre_eV": -2.99, "lower_mark_eV": -5.5, "upper_mark_eV": -1.3}}, "states_at_the_fermi_level_per_eV_per_atom": 0.21, "mean_states_per_eV_per_atom_in_ranges_from_the_fermi_level": {"−1.5 to 0 eV": 0.32, "−0.3 to 0 eV": 0.27, "0 to 0.3 eV": 0.24, "0 to 1.5 eV": 0.27}, "shares_at_the_fermi_level_percent": {"In 5s": 35, "Te 5p": 34, "In 5p": 21, "Y 4d": 6, "Te 5s": 2, "the rest": 3}, "states_at_the_fermi_level_per_eV_per_atom_of_its_element": {"Y 4d": 0.094, "In 5s": 0.19, "In 5p": 0.11, "Te 5s": 0.007, "Te 5p": 0.14}}, "structure": {"cell": {"a": 4.364, "c": 46.034}, "sites": [["Y", "3a", 0, 0, 0], ["In", "3b", 0, 0, 0.5], ["In", "6c", 0, 0, 0.2467], ["Te", "6c", 0, 0, 0.1292], ["Te", "6c", 0, 0, 0.3721]], "relaxed_in": "r²SCAN+rVV10", "starting_structure": "a calculated one from the Alexandria database"}, "ground_state": {"method": "r²SCAN+rVV10", "program": "our DFT code", "energy_above_hull_meV_per_atom": 62, "magnetic_order": "none"}, "notes_on_the_results": {"notes": ["Part of Y 4d lies far down, among the s bands, which pull its lower mark down to −9.5 eV, and can pull its centre too, which comes out at −3.24 eV, so neither is given as a value.", "Part of In 5p lies far down, among the s bands, which pull its lower mark down to −11.6 eV, and can pull its centre too, which comes out at −4.81 eV, so neither is given as a value.", "Within 1.5 eV of the Fermi level the density of states, per eV and atom and averaged over about 0.1 eV, is highest (0.51) at the lower end of that range. Within 1.5 eV of the Fermi level it is lowest (0.16) at −1.00 eV."]}, "run_times": {"this_property": ["Our DFT code, r²SCAN+rVV10 single point with density of states (8 atoms, 10×10×10 k-mesh, 17×17×17 k-mesh for the density of states): 42 s on 16 vCPUs (AMD EPYC)."]}}